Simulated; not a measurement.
{"material": "amorphous Hf₇₇Ti₁₂Si₁₁ oxide", "family": "optical oxide films and glasses", "design": {"base": "Hf", "second": "Ti", "second_percent": 12, "third": "Si", "third_percent": 11, "fourth": null, "fourth_percent": 0}, "nominal_atomic_percent": {"Hf": 25.67, "O": 66.67, "Si": 3.67, "Ti": 4.0}, "method": "One cell of this glass, which learned potentials quenched from the melt and DFT then relaxed. One cell's values scatter about the glass's. Springs kept the hot anions from pairing. So fast a quench leaves more disorder than a real glass has, and the composition may really crystallise or unmix. VASP then calculated the cells in r²SCAN+rVV10 at one k-point, without spin. A cell counts as relaxed if no force is over 0.15 eV/Å. A learned potential proposes how the ions follow a strain or a field, and directions in which it slides are pinned. That can leave one cell's modulus a fifth too high. The moduli are Voigt's averages, an upper bound. Neighbours are counted within 1.32 times the cation's usual distance to its three nearest anions, and their means are over the cations. The mean bond length averages each kind of bond's median. The formation energy is from the elements' crystals and molecules, whose runs had their own cutoff and k-meshes, with no correction. The electrons' responses are plain r²SCAN's. The spectrum is of independent electrons on a finer mesh, with the empty bands raised by HSE06's shift. Tauc's line is fitted where α is 30,000 to 200,000 per cm, and no gap is given where it ends well below the cells' lowest transitions. The index is at 633 nm, from ε∞ in a finite field, with that spectrum's dispersion.", "check_against_measurements": {"summary": "Against measurements on dense films and bulk glasses of oxides and oxynitrides, this method's mean error, and its root-mean-square error in a change, were: density 1% low and 5% (45 cases); Young's modulus 18% low and 21% (29 cases); index 1% high and 3% (34 cases); dielectric constant κ 3% low and 37% (76 cases); Tauc gap 13% low and 23% (31 cases, and 1 with no value). Over amorphous materials of all sorts, they were 1% high and 2% for 50 bond lengths, and 1% high and 13% for 53 coordination numbers. No formation energy or thermal conductivity was compared.", "properties": {"density": {"bar": "met", "least_change_taken_as_resolved": "12%"}, "Young's modulus": {"bar": "missed, with an error in a change of 21% (23% among films), against a bar of 11% and 64% for predicting no change", "least_change_taken_as_resolved": "26%"}, "refractive index": {"bar": "missed, with an error in a change of 4.1% among films, against a bar of 3.5% and 19% for predicting no change", "least_change_taken_as_resolved": "7%"}, "dielectric constant κ": {"bar": "missed, with an error in a change of 37% (45% among films), against a bar of 15% and 90% for predicting no change", "least_change_taken_as_resolved": "57%"}, "Tauc gap": {"bar": "missed, with an error in a change of 23%, against a bar of 9% and 39% for predicting no change", "least_change_taken_as_resolved": "26%"}, "mean bond length": {"bar": "missed, with an error in a change of 2.7% among films, against a bar of 2% and 22% for predicting no change", "least_change_taken_as_resolved": "4%"}, "mean coordination number": {"bar": "missed, with an error in a change of 13% (15% among films), against a bar of 10% and 69% for predicting no change", "least_change_taken_as_resolved": "17%"}}}, "atoms_in_the_cell": {"Hf": 26, "O": 66, "Si": 3, "Ti": 4}, "density_g_per_cm3": 8.206, "youngs_modulus_gpa": 142.143, "mean_coordination": 6.03, "mean_bond_length_angstrom": 2.051, "formation_energy_ev_per_atom": -3.595, "static_dielectric_constant": 19.534, "refractive_index": 2.076, "tauc_gap_ev": 4.808, "bulk_modulus_gpa": 124.841, "shear_modulus_gpa": 54.243, "electronic_dielectric_constant": 4.177, "hse06_gap_between_levels_at_gamma_ev": 4.486, "failures": [], "structure_from_the_learned_potential": {"cubic_cell_side_angstrom": 10.693, "positions_angstrom": {"Hf": [[0.387, 8.586, 1.428], [8.944, 6.506, 10.654], [8.788, 1.5, 4.16], [5.276, 4.91, 0.923], [3.094, 9.6, 6.038], [5.578, 6.668, 8.563], [2.614, 3.754, 3.501], [5.7, 10.557, 3.673], [0.211, 8.978, 5.05], [2.247, 6.933, 3.609], [1.482, 0.867, 3.42], [2.301, 6.945, 10.179], [4.31, 1.332, 1.072], [9.4, 3.435, 9.695], [5.993, 2.911, 9.019], [0.407, 1.685, 6.871], [10.023, 4.202, 2.756], [3.977, 10.11, 9.198], [0.581, 0.816, 10.502], [7.652, 1.402, 1.014], [0.425, 9.116, 8.257], [5.464, 4.805, 4.942], [2.662, 3.197, 9.519], [3.768, 2.065, 6.485], [10.648, 5.922, 7.43], [7.488, 9.064, 8.868]], "O": [[4.08, 7.755, 3.246], [3.555, 6.771, 8.45], [1.83, 1.887, 5.253], [10.322, 3.468, 7.553], [9.632, 3.256, 4.695], [7.442, 10.42, 7.417], [0.965, 10.24, 6.467], [2.016, 9.76, 4.189], [9.347, 8.516, 9.141], [4.505, 8.125, 6.087], [0.804, 9.473, 10.292], [2.524, 9.193, 8.08], [6.567, 9.192, 4.828], [4.177, 3.268, 8.105], [3.095, 1.798, 2.619], [9.336, 1.474, 10.598], [2.383, 5.014, 10.145], [4.203, 3.189, 4.842], [4.99, 5.609, 6.779], [0.61, 0.019, 1.762], [7.269, 7.182, 9.661], [6.005, 4.925, 2.935], [9.546, 5.437, 9.069], [2.242, 7.623, 1.628], [8.983, 8.251, 1.404], [1.101, 5.213, 3.338], [4.577, 10.125, 1.932], [1.787, 5.234, 6.904], [10.269, 7.938, 6.621], [9.556, 4.536, 0.765], [0.234, 6.916, 0.373], [4.545, 6.697, 0.438], [3.371, 8.884, 10.648], [5.421, 8.803, 8.975], [7.24, 3.036, 10.692], [9.103, 5.494, 6.249], [5.989, 1.902, 7.132], [4.413, 3.164, 0.098], [0.694, 2.837, 10.019], [6.483, 8.242, 2.097], [0.798, 2.747, 2.828], [2.02, 7.686, 5.574], [0.301, 7.895, 3.384], [4.244, 0.278, 4.899], [3.358, 5.559, 4.713], [7.249, 5.861, 1.077], [3.94, 0.279, 7.327], [7.445, 10.025, 0.154], [8.788, 1.619, 6.365], [0.995, 7.171, 8.65], [7.866, 3.376, 8.233], [5.768, 4.91, 9.516], [8.821, 5.777, 3.257], [7.034, 3.801, 5.516], [5.953, 1.561, 2.222], [5.377, 0.941, 9.941], [3.589, 4.604, 2.115], [10.239, 0.167, 4.329], [7.866, 10.481, 2.592], [2.071, 2.246, 7.73], [6.957, 1.019, 4.903], [2.699, 1.1, 10.345], [0.038, 0.53, 8.527], [8.691, 2.447, 2.419], [6.856, 7.678, 7.143], [6.407, 6.679, 4.696]], "Si": [[6.117, 7.937, 5.71], [7.676, 9.204, 1.557], [7.226, 1.04, 6.556]], "Ti": [[7.216, 6.362, 2.846], [3.171, 6.323, 6.626], [8.628, 3.815, 6.397], [4.285, 8.258, 1.55]]}}, "structure_relaxed_by_dft": {"cubic_cell_side_angstrom": 10.652, "positions_angstrom": {"Hf": [[0.4, 8.564, 1.43], [8.928, 6.505, 10.6], [8.735, 1.493, 4.119], [5.275, 4.885, 0.918], [3.074, 9.542, 6.014], [5.56, 6.643, 8.545], [2.596, 3.739, 3.492], [5.669, 10.495, 3.649], [0.182, 8.94, 5.029], [2.238, 6.914, 3.606], [1.479, 0.854, 3.408], [2.286, 6.929, 10.135], [4.284, 1.341, 1.082], [9.369, 3.427, 9.654], [5.965, 2.896, 8.975], [0.389, 1.673, 6.818], [9.988, 4.186, 2.741], [3.962, 10.087, 9.166], [0.57, 0.808, 10.448], [7.602, 1.411, 0.991], [0.418, 9.076, 8.22], [5.44, 4.78, 4.918], [2.652, 3.179, 9.472], [3.738, 2.044, 6.452], [10.605, 5.88, 7.393], [7.46, 9.027, 8.841]], "O": [[4.076, 7.744, 3.261], [3.539, 6.752, 8.417], [1.815, 1.886, 5.223], [10.286, 3.471, 7.515], [9.606, 3.244, 4.675], [7.424, 10.376, 7.388], [0.968, 10.198, 6.432], [2.004, 9.691, 4.159], [9.313, 8.444, 9.145], [4.494, 8.08, 6.073], [0.804, 9.429, 10.242], [2.509, 9.149, 8.052], [6.556, 9.158, 4.823], [4.154, 3.255, 8.065], [3.084, 1.799, 2.616], [9.294, 1.468, 10.558], [2.375, 4.995, 10.087], [4.175, 3.175, 4.823], [4.988, 5.581, 6.762], [0.606, 0.016, 1.75], [7.234, 7.157, 9.642], [5.988, 4.906, 2.923], [9.499, 5.419, 9.023], [2.251, 7.603, 1.635], [8.969, 8.237, 1.408], [1.091, 5.198, 3.335], [4.53, 10.091, 1.914], [1.789, 5.177, 6.868], [10.21, 7.909, 6.606], [9.528, 4.534, 0.757], [0.259, 6.898, 0.36], [4.542, 6.676, 0.432], [3.339, 8.838, 10.593], [5.402, 8.776, 8.948], [7.201, 3.061, 0.009], [9.036, 5.492, 6.221], [5.95, 1.884, 7.099], [4.39, 3.152, 0.098], [0.691, 2.822, 9.979], [6.463, 8.242, 2.116], [0.79, 2.727, 2.795], [1.994, 7.648, 5.574], [0.306, 7.861, 3.373], [4.211, 0.263, 4.873], [3.358, 5.547, 4.698], [7.225, 5.854, 1.076], [3.931, 0.264, 7.301], [7.42, 9.992, 0.161], [8.757, 1.604, 6.324], [0.989, 7.126, 8.594], [7.834, 3.347, 8.19], [5.739, 4.888, 9.479], [8.803, 5.779, 3.248], [7.005, 3.749, 5.467], [5.926, 1.547, 2.233], [5.399, 0.946, 9.918], [3.579, 4.599, 2.107], [10.205, 0.18, 4.312], [7.855, 10.464, 2.6], [2.05, 2.208, 7.705], [6.914, 1.006, 4.873], [2.701, 1.072, 10.296], [0.011, 0.522, 8.481], [8.646, 2.466, 2.395], [6.848, 7.647, 7.132], [6.392, 6.641, 4.689]], "Si": [[6.105, 7.899, 5.699], [7.662, 9.188, 1.566], [7.193, 1.033, 6.519]], "Ti": [[7.197, 6.349, 2.838], [3.165, 6.285, 6.613], [8.588, 3.804, 6.356], [4.243, 8.225, 1.54]]}}, "run_times": ["melt and quench on the learned potential PET-MAD-S 1.6 (with VASP's single points, to correct its pressure), 6 runs (99 to 102 atoms): 4,108 to 5,275 s each on 4 vCPUs (Intel Xeon).", "r²SCAN+rVV10 relaxation in VASP, 6 runs (99 to 102 atoms): 581 to 3,264 s each on 16 vCPUs (AMD EPYC, Intel Xeon).", "r²SCAN response to a field in VASP, 4 runs (99 to 102 atoms): 1,705 to 1,953 s each on 16 vCPUs (AMD EPYC).", "r²SCAN+rVV10 force constants in VASP, 4 runs (99 to 102 atoms): 926 to 1,167 s each on 16 vCPUs (AMD EPYC).", "r²SCAN+rVV10 elastic constants in VASP, 6 runs (99 to 102 atoms): 1,245 to 1,658 s each on 16 vCPUs (AMD EPYC, Intel Xeon).", "HSE06 levels in VASP, 4 runs (99 to 102 atoms): 288 to 375 s each on 16 vCPUs (AMD EPYC).", "r²SCAN optical spectrum in VASP, 4 runs (99 to 102 atoms): 569 to 1,053 s each on 16 vCPUs (AMD EPYC, Intel Xeon)."]}